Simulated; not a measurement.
{"formula": "BeCdSn2P4", "space_group": "I-4", "property": "pair of antisites", "of": {"defect": "Be and Cd on each other's sites", "charge": 0}, "method": {"name": "r²SCAN supercell, relaxed in a fixed cell", "program": "dft", "known_error": "It wasn't checked against measurement; in our tests larger cells changed it by up to 0.52 eV, and may change it by more where the two atoms aren't neighbours or leave their sites."}, "notes": ["Two nearby atoms of unlike elements, from among Be, Cd and Sn, were exchanged in a supercell of 64 atoms that repeats every 11.3 Å, and all atoms were relaxed in the fixed cell.", "Only the neutral defect was calculated, though in a crystal with a gap a charged one may cost less.", "An element's sites are numbered in the order in which the structure lists them.", "The values leave out spin–orbit coupling.", "The remaining notes are on the crystal's structure and ground state.", "The gap in r²SCAN is typically 20 to 30% too narrow, by our tests."], "values": {"energy_to_exchange_two_nearby_atoms_eV": 0.15}, "structure": {"cell": {"a": 5.638, "c": 11.347}, "sites": [["Be", "2a", 0, 0, 0], ["Cd", "2c", 0, 0.5, 0.25], ["Sn", "2b", 0, 0, 0.5], ["Sn", "2d", 0, 0.5, 0.75], ["P", "8g", 0.2232, 0.2279, 0.8858]], "relaxed_in": "r²SCAN", "starting_structure": "a calculated one from the Open Quantum Materials Database"}, "ground_state": {"method": "r²SCAN", "program": "dft", "energy_above_hull_meV_per_atom": 28, "magnetic_order": "none"}, "notes_on_the_results": {"notes": ["The cheapest pair is Be–Cd (4.00 Å), whose exchange takes 0.15 eV.", "The mean distance to the atoms that were nearest to each site goes from 2.22 to 2.53 Å with Cd on Be's site (4 P) and from 2.54 to 2.24 Å with Be on Cd's site (4 P). The distances that shorten by 0.4 Å or more, to under 3.6 Å, are 1 P–P from 4.20 to 3.54 Å and 1 P–P from 4.04 to 3.58 Å.", "The crystal's gap in r²SCAN is 1.17 eV, and the swap leaves no level deep in it, and no free electrons or holes.", "A learned potential (PET-OMat) gave DFT its first guesses, and found no other low minimum by pushing the atoms around this pair, leaving aside any in which it goes back. Also relaxed: Cd–Sn1 (4.00 Å), 0.46 eV higher; Be–Sn2 (4.00 Å), 0.66 eV higher; Be–Sn1 (3.99 Å), 0.79 eV higher; Cd–Sn2 (3.99 Å), 0.80 eV higher."]}, "run_times": {"this_property": ["The learned potential PET-OMat, relaxations of a supercell with an antisite pair (64 atoms, 5 defect positions): 19 s on 16 vCPUs (Intel Xeon).", "r²SCAN relaxation in a fixed cell, 6 runs (64 atoms, 9 k-points, 4 steps): 28 to 37 s each on 16 vCPUs (AMD EPYC), summing to 3.2 min.", "r²SCAN single point, 11 runs (64 atoms): from 34 s (16 k-points) to 56 s (9 k-points, spin-polarised) on 16 vCPUs (AMD EPYC), summing to 8.2 min.", "r²SCAN single point, 2 runs (8 atoms): 7 s (72 k-points) and 10 s (128 k-points) on 4 vCPUs (AMD EPYC).", "Together these used 3.2 vCPU-hours.", "Its runs, timed or not, include those on the perfect crystal."]}}